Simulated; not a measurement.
{"formula": "AgIn2Ga", "space_group": "P4/mmm", "property": "optical response and colour of a metal", "method": {"name": "r²SCAN", "program": "dft", "known_error": "In our tests on 21 metals, its reflectance near 633 nm missed the measured one by 4 percentage points in the median, but by 19 to 28 in copper, TiN and AuAl₂, and in an earlier test by 38 in VN."}, "notes": ["The spectrum is that of independent particles, without local fields or spin–orbit coupling. The free electrons' damping isn't calculated, but taken as 0.1 eV. The transitions between bands are smeared by 0.1 eV, and their lifetimes, which would smooth peaks and dips, are left out.", "A reflectance is a flat surface's at normal incidence, and the colour is that of its mirror reflection in daylight. They and ε are means over polarisations. The film is free-standing and has that mean ε, and the sunlight is AM1.5G. The sphere is far smaller than the wavelength, and a value for a range is a mean over photon energy.", "r²SCAN puts the filled d bands of Ag too high, so any transitions from them begin too low, in a true metal by some tenths of an eV.", "The lowest plasmon is taken as the first energy at which ε₁ rises through zero with an ε₂ under 2, or under 5 if that zero is sharp. The strongest peak of energy loss can lie far higher. Over 8 eV ε₁ often grazes zero, so the plasmon can be many eV wide, and another zero could have counted. Its energy hasn't been tested against measurement."], "structure": {"cell": {"a": 3.154, "c": 8.515}, "sites": [["Ag", "1a", 0, 0, 0], ["In", "2h", 0.5, 0.5, 0.2396], ["Ga", "1b", 0, 0, 0.5]], "relaxed_in": "r²SCAN", "starting_structure": "a calculated one from the Alexandria database"}, "values": {"unscreened_plasma_energy_of_free_electrons_eV": 8.81, "least_unscreened_plasma_energy_over_polarisations_eV": 7.31, "polarisation_of_plasmon_and_onset": "across c", "lowest_plasmon_eV": 11.57, "interband_onset_eV": null, "reflectance_percent": {"450 nm": 88, "550 nm": 87, "633 nm": 86, "650 nm": 86}, "permittivity_at_633_nm": {"ε1": -39, "ε2": 22}, "interband_ε2": {"0.5 eV": 90, "0.75 eV": 79, "1 eV": 89, "1.25 eV": 50, "1.5 eV": 40, "2 eV": 20, "3 eV": 5.4, "5 eV": 1.6}, "plasmonic_quality_−ε1/ε2_at_633_nm": 1.7, "colour_CIELAB": {"L*": 95, "a*": 0, "b*": -1, "C*": 1}, "sunlight_absorbed_by_an_opaque_piece_percent": 13, "daylight_through_a_10_nm_film_percent": 13, "width_of_hyperbolic_range_eV": 0.0, "absorption_of_a_small_sphere_in_water_um2_per_um3": {"400 to 700 nm": 4.3, "700 to 1350 nm": 1.2}, "mean_interband_ε2_from_800_to_2500_nm": 68}, "ground_state": {"method": "r²SCAN", "program": "dft", "energy_above_hull_meV_per_atom": 105, "magnetic_order": "none"}, "notes_on_the_results": {"notes": ["The free electrons' plasma energy is 8.81 eV (9.5 across c and 7.3 along c). The plasmon is given for light polarised across c, where the crystal conducts best. With the transitions between bands, the lowest plasmon lies at 11.57 eV, where that polarisation's ε₁ rises through zero and ε₂, with the free electrons' part, is 0.59.", "For light polarised across c, the ε₂ of the transitions between bands is already over 1 at 0.3 eV, the lowest energy that is looked at, so no onset is given. A clear window, in which it stays under 1 just above the plasmon, is looked for only where the plasmon lies under 5 eV.", "At 633 nm, depending on the polarisation, it reflects 89% across c and 80% along c, a contrast of 9 points.", "The absorption of a small sphere of it in water has no strong, clear peak between 0.5 and 5 eV, but rises to 167 μm² per μm³ by 5 eV. The sphere's plasmon needs ε₁ near −3.5 and a small ε₂.", "From 0.75 eV to 0.84 eV, ε₁ is negative for one polarisation and positive for another. But to count as hyperbolic it has to be larger in size than ε₂ in both, and no such range is 0.05 eV wide. Within that stretch it comes nearest at 0.80 eV, where ε is −133 + 90i across c and 8.1 + 121i along c."]}, "run_times": {"this_property": ["r²SCAN single point with independent-particle optics (4 atoms, 726 k-points, 363-point k-mesh for the optics, 56 bands, k·p interpolation between the k-points): 48 s on 4 vCPUs (Intel Xeon)."]}}